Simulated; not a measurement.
{"step": "Ti(CH3)Cl3* + SiCl3* → Ti(CH3)Cl2* + SiCl4*", "face": "C54-TiSi₂(131)", "about": "Part of a network of reactions for the thermal atomic layer deposition of TiSi2 on itself. The slab was cut from the crystal at rev-vdW-DF2's lattice (a = 4.805, b = 8.267, c = 8.541 Å), and is 7.5 Å thick, with its lowest 50% of atoms held and Si and Ti outermost. In rev-vdW-DF2 its surface energy is 10% above that of the lowest face that was tried, (111), at chemical potentials midway between those of the film's equilibria with its two neighbouring solids. In rev-vdW-DF2's tests of this slab with Cl, CO and an adatom, a finer k-mesh than the energies' moved an energy of adsorption by up to 0.01 eV (0.8%), a wider cell (where the site was the same) by 0.008 eV (0.5%), and more held layers by 0.01 eV (0.7%), where the percentages are of those energies' mean size. By rev-vdW-DF2's static energies this ending would take up more Si even at the film's Si-poor limit, so a lone fragment here binds to a face that would probably be partly covered. The film is taken to be this form of the crystal, though it may grow in another, or be amorphous.", "method": "Plane-wave PAW DFT in our DFT code. rev-vdW-DF2 made the structures and vibrations, from starts that learned potentials proposed, and r²SCAN+rVV10, optB88-vdW and RPBE are single points on those structures. optB88-vdW is close kin to rev-vdW-DF2, so their agreement shows little, and RPBE has no dispersion, so it binds large fragments too weakly. A star marks what is adsorbed. Each fragment is alone in its cell on a clean face, where a film that grows is crowded and rough. Energies are electronic, with no zero-point energy unless they say so. The slab is Ti24Si48, with its lowest 36 atoms held, in a cell of 1.11 nm² by 25 Å, with a dipole correction. Its k-mesh is 2×2 shifted for structures and 3×3 shifted for energies, which are extrapolated from a Gaussian smearing of 0.2 eV. Each energy had a search for lower electronic states. rev-vdW-DF2's also tested for a magnet, and the other methods have spin only where it found one. Wavenumbers are with the slab held still, so by the reduced mass the stretch of a bond to one of its atoms is too low, by up to about half where that atom is much the lighter. Reactants and products are each at their lowest found, and apart, from runs that aren't among those timed here. For a metal complex that any cycle doses, a whole silane, H2, O2, O3 and N2O, that is only among the forms in which it lands from the gas. Atoms count as bonded within 1.22 times the sum of their covalent radii plus 0.1 Å, and hollows of different stacking aren't told apart.", "search": "The learned potential PET-MAD began 18 scans and 40 guesses with the bonds half made, and refined the lowest, which it also tried at 24 other places. Another learned potential climbed from 32 copies of the lowest tops. DFT tried 1 of the lowest paths, and a lower one may exist. Moves between sites and conformers are taken to be faster than the step. One calculator jumped between all these structures, which is the likely cause of any warning on its trajectory's energy.", "known_errors": ["Against 15 barriers of small molecules on Ru, Rh, Ir and NiAl, derived from measurements (three are those of functionals that match molecular beams, one of them RPBE), the mean absolute error was 0.41 eV (46% of the mean size) in rev-vdW-DF2, 0.50 (55%) in r²SCAN+rVV10, 0.35 (39%) in optB88-vdW and 0.16 (18%) in RPBE. On average rev-vdW-DF2 put the 7 from the gas 0.56 eV (77%) too low, the 5 splittings on the surface 0.29 eV (31%) too low and the 3 recombinations 0.28 eV (22%) too high. In rev-vdW-DF2, 29 differences between them of over 0.2 eV (0.87 on average) were 58% off, and 86% had the right sign. So rev-vdW-DF2 missed our pass mark (0.2 eV and 25%, with differences under 50% off and 85% right in sign). RPBE met it. Trends between faces are barely tested. No measured case had a halogen, a precursor or a large ligand, or was on Mo or a silicide.", "In all 26 whole reactions that were checked against tabulated enthalpies (of metal halides, carbonyls and RuO₄), all four methods put the way from the gaseous precursor to the film too far uphill, by a mean 1.6 to 1.9 eV a molecule (47% to 57% of the mean size). Their spread doesn't show this error, and how it's shared among the steps is unknown.", "A random 162 steps were searched again on PET-MAD alone, about three times as hard and from another seed. In rev-vdW-DF2 its top was over 0.1 eV lower (about 14% of a typical barrier) in 24, and that much higher in 11. Only 10 of the lower ones were converged saddles that lead to the products, and those were at most 0.5 eV lower.", "As a test of the program alone, VASP made r²SCAN+rVV10 single points on the same structures for 1099 steps of smaller fragments without spin. Its barriers differed from our DFT code's by a mean 0.004 eV (0.6% of their mean size), and by at most 0.03."], "outcome": "The top is a saddle that was converged on DFT's forces, with a negative curvature along its mode. DFT relaxations from its two sides gave the structures before and after it. Those could stop at 0.05 eV/Å, so either may be a shelf and no true minimum.", "top_above_the_reactants_eV": {"rev-vdW-DF2": 1.62, "r²SCAN+rVV10": 1.55, "optB88-vdW": 1.55, "RPBE": 1.66, "range": "0.11 eV, 7% of their mean size (0.07 eV without RPBE)"}, "reaction_energy_eV": {"rev-vdW-DF2": 1.66, "r²SCAN+rVV10": 1.41, "optB88-vdW": 1.55, "RPBE": 1.03, "range": "0.63 eV, 45% of their mean size (0.25 eV without RPBE)", "signs": "agree"}, "rates": {"about": "By transition-state theory, at kT/h over the highest in free energy of the top and the two sides, with no tunnelling, diffusion or count of equivalent paths. Where two fragments meet, a constant is per site, and is to be multiplied by both coverages. The adsorbate's atoms vibrate harmonically on a rigid slab, with imaginary modes and those under 50 cm⁻¹ raised to that, which understates the entropy of what is loosely bound.", "°C": [200, 300, 400], "forward": {"rev-vdW-DF2_zero_point_change_to_the_top_eV": -0.05, "rev-vdW-DF2_prefactor_over_the_top_at_300_°C_per_s": "1.8e+13", "log10_rate_constant_per_s": {"rev-vdW-DF2": [-3.5, -0.5, 1.6], "r²SCAN+rVV10": [-2.8, 0.1, 2.1], "optB88-vdW": [-2.8, 0.1, 2.1], "RPBE": [-4.0, -0.9, 1.3], "range": [1.2, 1.0, 0.8], "range_without_RPBE": [0.7, 0.6, 0.5]}}, "backward": {"rev-vdW-DF2_zero_point_change_to_the_top_eV": -0.04, "rev-vdW-DF2_prefactor_over_the_top_at_300_°C_per_s": "1.2e+12", "log10_rate_constant_per_s": {"rev-vdW-DF2": [12.9, 12.8, 12.7], "r²SCAN+rVV10": [11.0, 11.2, 11.4], "optB88-vdW": [12.5, 12.4, 12.4], "RPBE": [5.7, 6.9, 7.7], "range": [7.2, 5.9, 5.0], "range_without_RPBE": [1.9, 1.6, 1.3]}}}, "in_rev-vdW-DF2": {"apart": {"Ti(CH3)Cl3*": "Ti to 3 Si and 2 Ti; C to 1 Ti; Cl to 1 Ti; Cl to 2 Ti", "SiCl3*": "Cl to 1 Ti (×2); Si to 1 Si and 2 Ti", "Ti(CH3)Cl2*": "Ti to 3 Si and 2 Ti; Cl to 1 Ti (×2)", "SiCl4*": "Cl to 1 Ti (×2)"}, "along_the_path": {"before": {"eV_against_the_top_on_the_structures_mesh": -0.22, "parting_Ti1–Cl7_Å": 2.53, "forming_Cl7–Si10_Å": 3.46, "bonded": "Ti to 3 Si and 2 Ti; Cl to 1 Ti (×4); Si to 1 Si"}, "top": {"eV_against_the_top_on_the_structures_mesh": 0.0, "parting_Ti1–Cl7_Å": 3.81, "forming_Cl7–Si10_Å": 2.4, "bonded": "Ti to 3 Si and 2 Ti; Cl to 1 Ti (×4); Si to 1 Si"}, "after": {"eV_against_the_top_on_the_structures_mesh": -0.02, "parting_Ti1–Cl7_Å": 4.07, "forming_Cl7–Si10_Å": 2.3, "bonded": "Ti to 3 Si and 2 Ti; Cl to 1 Ti (×5); Si to 1 Si"}}, "at_the_top": {"bonds_to_the_slab_Å": {"Ti1–Si(s)": [2.69, 2.74, 2.86], "Ti1–Ti(s)": [3.07, 3.32], "Cl7–Ti(s)": [2.44], "Cl8–Ti(s)": [2.38], "Cl9–Ti(s)": [2.49], "Si10–Si(s)": [2.43], "Cl12–Ti(s)": [2.6]}, "own_bonds_Å": {"Ti1–C2": 2.07, "Ti1–Cl6": 2.26, "Ti1–Cl8": 2.39, "Cl7–Si10": 2.4, "Cl9–Si10": 2.28, "Si10–Cl11": 2.08, "Si10–Cl12": 2.38}, "bader_charge_e": -1.08, "bader_charges_e": {"Ti1": 1.58, "C2": -0.46, "Cl6": -0.58, "Cl7": -0.65, "Cl8": -0.62, "Cl9": -0.67, "Si10": 1.62, "Cl11": -0.7, "Cl12": -0.65}, "work_function_eV": {"clean": 4.38, "with_it": 5.05}, "d_band_centre_of_the_bonded_atoms_when_clean_eV": 1.02, "largest_move_of_a_slab_atom_Å": 0.42, "wavenumbers_cm-1": "27 58 66 67 73 75 82 91 98 103 127 136 142 147 165 173 185 191 198 221 222 235 264 301 335 362 377 420 504 574 1086 1335 1357 2842 2943 3040", "structure_Å": "Ti1 0.00 0.00 1.84; C2 -1.56 0.82 2.93; H3 -2.11 -0.07 3.30; H4 -0.93 1.21 3.77; H5 -2.27 1.59 2.62; Cl6 0.56 -1.98 2.78; Cl7 -2.37 -2.96 2.23; Cl8 2.10 1.02 2.36; Cl9 -5.05 -4.65 2.37; Si10 -4.69 -2.43 2.01; Cl11 -4.70 -1.61 3.93; Cl12 -7.04 -2.06 1.86; Si(s) 0.80 -1.13 -0.53; Si(s) -1.87 0.01 -0.32; Si(s) -0.29 1.92 -0.01; Ti(s) 2.28 0.89 -0.01; Ti(s) -1.35 -2.45 0.07; Ti(s) -5.03 -5.60 0.07; Si(s) -4.00 -1.37 -0.06; Ti(s) -8.00 -2.16 -0.56"}}, "notes": ["SiCl4* is taken as it lands from the gas, with no full bond from its Si to the slab. A form with one may be much lower, and may be the one in which it lands on another face.", "In rev-vdW-DF2 the top lies below the reactants or the products, so the barrier is only the rise to the higher of those."], "doubts": ["Some of these results are doubtful; see the notes after them."], "notes_on_the_results": {"doubts": ["On a rigid slab the saddle has no imaginary mode, so its lowest one is left out of the rates."]}, "run_times": ["a search for a fragment's poses with the learned potential PET-MAD (80 atoms): 1,080 s on 16 vCPUs (AMD EPYC).", "a search for a step's saddles with the learned potential PET-MAD (84 atoms): 2,960 s on 16 vCPUs (Intel Xeon).", "rev-vdW-DF2 search for a saddle and its ends in our DFT code, with the learned potential PET-MAD choosing the steps (84 atoms): 479 s on 16 vCPUs (Intel Xeon).", "rev-vdW-DF2 relaxation of a slab in our DFT code (72 atoms): 31 s on 16 vCPUs (AMD EPYC).", "rev-vdW-DF2 single point on a slab in our DFT code, with a search for lower electronic states, 3 runs (72 to 84 atoms): 14 to 376 s each on 16 vCPUs (AMD EPYC).", "r²SCAN+rVV10 single point on a slab in our DFT code, with a search for lower electronic states, 2 runs (72 to 84 atoms): 104 to 226 s each on 16 vCPUs (AMD EPYC, Intel Xeon).", "optB88-vdW single point on a slab in our DFT code, with a search for lower electronic states, 2 runs (72 to 84 atoms): 31 to 46 s each on 16 vCPUs (AMD EPYC).", "RPBE single point on a slab in our DFT code, with a search for lower electronic states, 2 runs (72 to 84 atoms): 40 to 47 s each on 16 vCPUs (AMD EPYC, Intel Xeon).", "searches for saddles and their ends with a learned potential, and not DFT (84 atoms): 27 s on one shared H100.", "rev-vdW-DF2 force constants of an adsorbate by finite differences in our DFT code, 2 runs (84 atoms): 719 to 800 s each on 16 vCPUs (Intel Xeon)."]}